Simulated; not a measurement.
{"formula": "Ba2Au3Ga", "space_group": "Pmm2", "property": "Bader charges", "method": {"name": "r²SCAN, with Bader's analysis of the density", "program": "our DFT code", "known_error": "In our tests on over 100 crystals, our DFT code's and VASP's mean charges of an element differed by 0.01 e in the median, and by about 0.3 e at most, in perchlorates, where our DFT code's match a calculation with all the electrons."}, "notes": ["Sites are numbered by element in the order of the structure's list, and are given only where an element's atoms differ by 0.05 e or more.", "A Bader charge is not an oxidation state: in a salt it's usually smaller, and in an alloy it also counts how the atoms share the space.", "Our own script averages the atoms' charges, and gives any maximum of the density on a bond between two like atoms of a non-metal or metalloid to those atoms.", "Electrons between the atoms, as in an electride, count as an atom's unless the density has a maximum there.", "The values leave out spin–orbit coupling."], "structure": {"cell": {"a": 4.363, "b": 4.736, "c": 8.179}, "sites": [["Ba", "1a", 0, 0, 0], ["Ba", "1b", 0, 0.5, 0.4793], ["Au", "1c", 0.5, 0, 0.3292], ["Au", "1c", 0.5, 0, 0.678], ["Au", "1d", 0.5, 0.5, 0.129], ["Ga", "1d", 0.5, 0.5, 0.8088]], "relaxed_in": "r²SCAN", "starting_structure": "a calculated one from the Alexandria database"}, "values": {"mean_charges_e": {"Ba": 1.32, "Au": -0.87, "Ga": -0.03}, "charges_of_unlike_sites_e": {"Au1": -0.76, "Au2": -0.97, "Au3": -0.88}, "mean_basin_volumes_Å3": {"Ba": 26.8, "Au": 30.7, "Ga": 23.4}}, "ground_state": {"method": "r²SCAN", "program": "our DFT code", "energy_above_hull_meV_per_atom": 28, "magnetic_order": "none"}, "run_times": {"this_property": ["Our DFT code, r²SCAN single point with Bader charges (6 atoms, 540 k-points): 35 s on 4 vCPUs (AMD EPYC)."]}}